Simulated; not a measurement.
{"defect": "Si in place of Ga", "passivant": "H", "place": "2.5 Å into the β-Ga₂O₃ from interface 1, β-Ga₂O₃(-201) under amorphous SiO₂", "stack": "amorphous SiO₂ on β-Ga₂O₃(-201)", "series": ["H beside an impurity on one Ga site of β-Ga₂O₃ (at Ga52) in a stack of amorphous SiO₂ on β-Ga₂O₃(-201), by the impurity"], "model": "The clean cell has 249 atoms and is 10.6 × 10.6 Å in the plane. It repeats 14 Å of β-Ga₂O₃ and 13 Å of amorphous SiO₂, with no vacuum. The periodic stack has 14 Å of β-Ga₂O₃(-201), at its own lattice, and 13 Å of amorphous SiO₂, with two abrupt interfaces and no hydrogen. The glass was melted and quenched between the crystal's faces, with springs to keep the crystal whole, on the learned potential NEP89, and then annealed on the learned potential PET-MAD, while a restraint kept the layers from polarising along the normal. This one was chosen from 8 that r²SCAN relaxed, by their energies, gaps, built-in fields and odd coordinations. r²SCAN aged it by keeping whichever of 210 local disturbances lowered it, and relaxed its atoms and its period. In r²SCAN its highest filled orbital is a tail state, mostly on one O atom. It is one model of many possible local structures. In HSE06 the clean stack has filled states on O up to 0.4 eV over the crystal's valence edge, which can take a hole from a defect.", "method": "Plane-wave PAW DFT in our DFT code, with waves that fade out about a cutoff of 510 eV and end at 561, the one k-point (¼, ¼, ¼) and 0.01 eV of Gaussian smearing. The meta-GGA r²SCAN and the screened hybrid HSE06 each relaxed all the atoms, at a fixed lattice. The learned potential PET-MAD, which knows no charge, relaxed 44 starts of the bare defect and 110 with the passivant, and proposed their forms. Rough neutral single points, and then the relaxed states' orbitals, suggested which charges could be stable with the Fermi level between about -0.3 and 4.4 eV on HSE06's scale below. No charge past ±4 was tried, nor past ±2 in a cell that differs from the clean one only by an O atom or an added H. r²SCAN relaxed the likeliest forms, and any that were built by rule, with the charge +1 or 0 when bare and +2 or 0 with the passivant. In each charge that the bare defect or the passivated one held, it also relaxed any new form among the lowest two that another learned potential found from those forms and 32 or more distortions. For the bare and the passivated defect that search had two rounds, whose starts and forms are counted together, repeats included. The second had more and other distortions, and handed up to twice as many forms to r²SCAN. HSE06 relaxed the lowest of them, and further starts. Each charge's lowest state was then solved again with a free spin and a search for lower electronic states. A charge counts only if it stays at the defect, and its periodic images are removed by this study's own solution of Komsa and Pasquarello's model for layered dielectrics. The single points are only of the charges that HSE06 holds. So small a cell can't show a shallow level. A layer's band edges are calculated apart, in the same functional on a k-mesh, and lined up by the potential at its inner atoms. They are the bulk material's, and lack a thin layer's confinement, though a monolayer's are those of the lone sheet. A crystal's have r²SCAN's shift from spin–orbit coupling, which nothing else has, and a glass's lie in the tails of its bands. No energy has vibrations or temperature.", "known_errors": "Against 10 measured activation energies of H₂'s reaction with dangling bonds and of the H's loss, with zero-point terms, HSE06 was 0.35 eV off on average (16% of their size). That missed our marks, but beat predicting no change between like cases. The others' mean misses were: HISS 0.36 eV (17%), r²SCAN 0.39 eV (18%). At the Si and Ge of a channel, its barriers counted from H₂ in the gas were on average 0.33 eV too low (21%), and its energies to free an H atom 0.48 eV too high (18%). Some of the measured barriers count from H₂ dissolved in the oxide, which could move that first error by 0.1 eV (6%) either way. Those are all in Si, SiGe, SiC or SiO₂, and no other material's, passivant's or step's energy was checked. r²SCAN's anharmonic X–H stretches were on average 2.6% from 12 measured ones, some of them on free surfaces. That failed our check, as it did no better between like cases than predicting no change. Against 10 measured levels of dangling bonds at Si and SiC under SiO₂, HSE06 was 0.58 eV off on average (28% of the gap). That failed our check, as it did no better between like cases than predicting no change. On Si its +1/0 levels were on average 0.31 eV too low (28%), and its 0/−1 levels 0.13 eV too high (12%). On SiC those of a C adatom over a second-layer C, which may not be the measured centre, were 2.01 eV too high (62%). Against 46 measured levels of main-group defects in bulk crystals, placed in the middle of such stacks' channels, HSE06 gave a value for 43, and was 0.13 eV off on average (7% of the gap). That missed our marks, but beat predicting no change between like cases. Against 24 measured levels of transition metals placed likewise, HSE06 was 0.18 eV off on average (13% of the gap). That passed our check. Against 9 measured levels in insulators, which are less surely assigned, HSE06 gave a value for 7, and was 0.54 eV off on average (8% of the insulator's calculated gap), mostly too low. That missed our marks, but beat predicting no change between like cases. Against 36 measured valence offsets at insulators, HSE06 was 0.73 eV off on average (36% of their size), mostly too low. That missed our marks, but beat predicting no change between like cases. HSE06's isotropic hyperfine couplings were a median of 22% from 9 measured ones. That missed our marks, but beat predicting no change between like cases. This stack's HSE06 barrier for holes from β-Ga₂O₃ into amorphous SiO₂, as a mean over its interfaces, is 0.39 eV (39%) under the median of 3 laboratories' measurements, which span 0.8 eV. A 4×4 k-mesh moved r²SCAN's formation energies of seven defects by up to 0.03 eV (about 1%) in a stack on Si that is 12 Å wide, and a Si vacancy's by 0.18 eV (about 5%) in one of 11 Å. The search for forms had one round unless the method says two, and it can miss a lower one, above all in a glass. After one round, a harder search put some charge over 0.1 eV lower in r²SCAN in 18 of 70 random defects, by 0.55 eV on average (19% of those formation energies) and up to 1.3. After two, a third round did so in 8 of 50 others, by 0.47 eV on average (23% of those formation energies) and up to 1.0. A state with fewer than two unpaired electrons had our DFT code's light search for lower electronic states, and its standard one lowered none of 180 such states. In 139 defects, VASP's r²SCAN levels on the same structures differed by 0.02 eV on average (0.8% of the first layer's HSE06 gap). In 73 cases drawn at random, a wider search from another seed found a passivated form over 0.1 eV lower in r²SCAN for 21, by up to 3.44 eV (74% of its binding energy). In 69 cases, VASP's r²SCAN binding energy on the same structures differed by 0.03 eV on average (0.5%).", "notes": ["The lone interstitial: In HSE06's charge +1 it brings the new bond O103–H250. In HSE06's charge −1 it brings the new bond Ga41–H250.", "Bare: None of the other charges that were tried gave HSE06 a deep level in that range. This cell can't show a shallow level.", "With the passivant: Other charges were tried only in r²SCAN, which gave none that HSE06 took up. This cell can't show a shallow level.", "With the passivant: In charge +2 it lies 0.5 Å into the β-Ga₂O₃ from interface 1, β-Ga₂O₃(-201) under amorphous SiO₂."], "conventions": "Edges, levels and orbitals count from each functional's own valence edge of β-Ga₂O₃, where that layer comes nearest to the bare defect, though a lone interstitial inside that layer counts from the edge at its own place. A built-in field makes that edge vary with depth, which moves any energy that changes the charge. A binding energy is what it takes to remove the passivant, and a reaction energy is negative where passivation gives energy off. An energy at an edge or at mid-gap has the Fermi level there in β-Ga₂O₃, and each defect in its lowest held charge. Atoms keep their numbers in the clean stack, added ones follow those, and z runs across the layers. Each near atom is at its periodic image nearest the defect, so a bond may cross the cell's edge. An IAO charge is an atom's charge in our DFT code's intrinsic atomic orbitals.", "band_edges_eV": {"HSE06": {"β-Ga₂O₃": {"valence": 0.0, "conduction": 4.19}, "amorphous SiO₂": {"valence": -0.84, "conduction": 6.63}}, "HISS": {"β-Ga₂O₃": {"valence": 0.0, "conduction": 5.35}, "amorphous SiO₂": {"valence": -0.89, "conduction": 7.66}}, "TASK": {"β-Ga₂O₃": {"valence": 0.0, "conduction": 4.22}, "amorphous SiO₂": {"valence": -0.94, "conduction": 7.56}}, "r²SCAN": {"β-Ga₂O₃": {"valence": 0.0, "conduction": 3.02}, "amorphous SiO₂": {"valence": -0.85, "conduction": 5.51}}, "G₀W₀ from HSE06, in the bulk crystal, on HSE06's scale, with no like correction to the defect's levels": {"known_error": "G₀W₀'s edges aren't shown to be better than the hybrids'. It has no vertex terms or vibrations, its gap of Si is 1.41 eV, or 26% over the 1.12 measured at room temperature, and a start from r²SCAN made seven crystals' gaps 6 to 15% narrower.", "β-Ga₂O₃": {"valence": -1.09, "conduction": 4.38}}}, "binding_energy_eV": {"against a free H atom": {"at the valence edge": {"HSE06": 5.64, "HISS": 6.33, "r²SCAN": 4.75}, "at mid-gap": {"HSE06": 3.54, "HISS": 3.65, "r²SCAN": 3.24}, "at the conduction edge": {"HSE06": 1.44, "HISS": 0.97, "r²SCAN": 1.73}}, "against interstitial H, as found at one place 5.2 Å into the β-Ga₂O₃": {"at the valence edge, where HSE06 gives that the charge +1": {"HSE06": 0.18, "r²SCAN": 0.15}, "at mid-gap, where HSE06 gives that the charge +1": {"HSE06": 0.18, "r²SCAN": 0.15}, "at the conduction edge, where HSE06 gives that the charge −1": {"HSE06": -0.12, "r²SCAN": 0.15}}}, "reaction_energy_at_mid-gap_eV": {"exchanging atoms with H₂ molecules": {"HSE06": -1.28, "HISS": -1.39, "r²SCAN": -0.91}}, "effect on the gap of β-Ga₂O₃": {"bare, it has the charge +1 across the gap, as a fixed charge or an ionised donor; with the passivant, it has the charge +2 across the gap, as a fixed charge or an ionised donor": ["HSE06", "HISS", "r²SCAN"]}, "lowest_held_charges_as_the_Fermi_level_rises_through_that_gap": {"bare": {"HSE06": ["+1"], "HISS": ["+1"], "TASK": ["+1"], "r²SCAN": ["+1"]}, "passivated": {"HSE06": ["+2"], "HISS": ["+2"], "r²SCAN": ["+2"]}}, "charge_transition_levels_eV": {"bare": "No deep level was found.", "passivated": "No deep level was found."}, "agreement_of_the_functionals": {"spread_of_the_binding_energy_at_mid-gap": "0.41 eV, or 12% of HSE06's binding energy", "all_give_the_reaction_with_the_elements_one_sign": true, "all_give_one_effect_on_the_gap": true}, "bare_at_mid-gap_in_HSE06": [{"charge": "+1", "net_spin_moment_mu_B": 0, "atoms": [{"atom": "Si250", "bonds_angstrom": {"O91": 1.74, "O132": 1.772, "O129": 1.807, "O138": 1.817, "O113": 1.84, "O114": 1.921}, "iao_charge": 1.67}], "new_bonds_angstrom": {"O91–Si250": 1.74, "O113–Si250": 1.84, "O114–Si250": 1.92, "O129–Si250": 1.81, "O132–Si250": 1.77, "O138–Si250": 1.82}, "largest_move_of_a_host_atom_angstrom": {"within 5 Å": 0.2, "beyond": 0.1}, "included_correction_for_periodic_images_eV": 0.06}], "passivated_in_HSE06": [{"charge": "+2", "net_spin_moment_mu_B": 0, "atoms": [{"atom": "Si250", "bonds_angstrom": {"O91": 1.741, "O132": 1.785, "O138": 1.804, "O129": 1.815, "O113": 1.839, "O114": 1.908}, "iao_charge": 1.67}, {"atom": "H251", "bonds_angstrom": {"O185": 0.989}, "iao_charge": 0.41}, {"atom": "Ga57", "bonds_angstrom": {"O145": 1.785, "O144": 1.805, "O132": 1.821, "O103": 2.004}, "bond_angles_degrees": [88.3, 90.0, 114.4, 115.2, 118.7, 120.8], "iao_charge": 1.17, "iao_charge_in_the_clean_stack": 1.19}, {"atom": "O185", "bonds_angstrom": {"H251": 0.989, "Si152": 1.647, "Ga58": 2.213}, "bond_angles_degrees": [106.6, 116.5, 124.1], "iao_charge": -0.78, "iao_charge_in_the_clean_stack": -0.83}], "new_bonds_angstrom": {"Ga57–O103": 2.0, "O91–Si250": 1.74, "O113–Si250": 1.84, "O114–Si250": 1.91, "O129–Si250": 1.81, "O132–Si250": 1.79, "O138–Si250": 1.8, "O185–H251": 0.99}, "broken_bonds_angstrom": {"Ga57–O185": 2.97}, "largest_move_of_a_host_atom_angstrom": {"within 5 Å": 0.87, "beyond": 0.19}, "included_correction_for_periodic_images_eV": 0.21, "near_atoms_angstrom": {"O185": [-0.24, 0.16, 1.07], "Si152": [0.88, -1.02, 0.83], "O138": [-1.12, -0.83, -1.12], "O132": [0.89, 1.06, -1.17], "O129": [1.27, -1.41, -0.76], "H251": [-0.4, 0.43, 2.01], "Si250": [0.4, -0.43, -2.01], "Ga58": [-2.21, 0.23, 0.06], "Ga57": [-0.31, 2.4, -0.88], "O246": [2.21, -0.33, 1.42], "O145": [-1.96, 1.98, -0.35], "O235": [0.34, -2.38, 1.51], "O91": [-0.49, 0.52, -3.17], "O203": [-2.78, -0.23, 1.72], "O113": [0.16, -2.06, -2.84], "O114": [2.08, -0.19, -2.88], "Ga53": [-1.87, -2.48, -1.81], "O198": [-1.2, 0.98, 3.4], "Ga46": [1.24, -3.31, -1.76], "O144": [0.24, 4.04, -0.35], "Si171": [-2.78, 0.54, 3.11], "O103": [-1.06, 3.25, -2.53], "Si169": [-0.83, 2.26, 4.35]}}], "hydrogen's_vibrations_in_r²SCAN": {"charge": "+2", "stretches_with_only_that_bond's_atoms_moving_per_cm": [{"bond": "O185–H251", "length_angstrom": 0.993, "with_H": {"harmonic": 3172, "anharmonic_fundamental": 2829}, "with_D": {"harmonic": 2309, "anharmonic_fundamental": 2131}}], "harmonic_modes_of_its_H_with_all_other_atoms_held_per_cm": [787, 1133, 3079], "their_zero_point_energy_eV": {"H": 0.31, "D": 0.219}}, "higher_forms_with_the_passivant": {"charge +2": {"HSE06": [{"eV_higher": 0.22, "net_spin_moment_mu_B": 0, "new_bonds_angstrom": {"O91–Si250": 1.73, "O113–Si250": 1.83, "O114–Si250": 1.9, "O129–Si250": 1.82, "O132–Si250": 1.78, "O138–Si250": 1.83, "O185–H251": 1.01}, "broken_bonds_angstrom": {"Ga58–O185": 2.58}}], "r²SCAN": [{"eV_higher": 0.19, "net_spin_moment_mu_B": 0, "new_bonds_angstrom": {"O91–Si250": 1.73, "O113–Si250": 1.84, "O114–Si250": 1.9, "O129–Si250": 1.83, "O132–Si250": 1.78, "O138–Si250": 1.83, "O185–H251": 1.02}, "broken_bonds_angstrom": {"Ga58–O185": 2.59}}, {"eV_higher": 0.59, "net_spin_moment_mu_B": 0, "new_bonds_angstrom": {"O91–Si250": 1.74, "O113–Si250": 1.85, "O114–Si250": 1.89, "O129–Si250": 1.82, "O132–Si250": 1.78, "O138–Si250": 1.83, "O149–H251": 1.01}}, {"eV_higher": 0.62, "net_spin_moment_mu_B": 0, "new_bonds_angstrom": {"Ga56–O245": 2.07, "O84–H251": 1.05, "O91–Si250": 1.82, "O113–Si250": 1.85, "O114–Si250": 1.92, "O129–Si250": 1.77, "O132–Si250": 1.76, "O138–Si250": 1.79}, "broken_bonds_angstrom": {"Ga56–O102": 2.89}}, {"eV_higher": 0.75, "net_spin_moment_mu_B": 0, "new_bonds_angstrom": {"O91–Si250": 1.75, "O95–H251": 1.06, "O113–Si250": 1.85, "O114–Si250": 1.89, "O129–Si250": 1.82, "O132–Si250": 1.78, "O138–Si250": 1.83}}, {"eV_higher": 0.92, "net_spin_moment_mu_B": 0, "new_bonds_angstrom": {"O91–Si250": 1.75, "O110–H251": 0.98, "O113–Si250": 1.83, "O114–Si250": 1.92, "O129–Si250": 1.81, "O132–Si250": 1.78, "O138–Si250": 1.84}, "broken_bonds_angstrom": {"Ga48–O110": 2.4}}, {"eV_higher": 1.07, "net_spin_moment_mu_B": 0, "new_bonds_angstrom": {"O91–Si250": 1.71, "O113–Si250": 1.81, "O114–Si250": 1.71, "O129–Si250": 1.75, "O132–Si250": 1.76, "O138–H251": 0.97}, "broken_bonds_angstrom": {"Ga58–O185": 2.48}}, {"eV_higher": 1.17, "net_spin_moment_mu_B": 0, "new_bonds_angstrom": {"O91–Si250": 1.72, "O113–Si250": 1.83, "O114–Si250": 1.76, "O129–Si250": 1.76, "O132–Si250": 1.76, "O138–H251": 0.97}}, {"eV_higher": 1.5, "net_spin_moment_mu_B": 0, "new_bonds_angstrom": {"O91–Si250": 2.0, "O91–H251": 1.01, "O113–Si250": 1.8, "O114–Si250": 1.85, "O129–Si250": 1.75, "O132–Si250": 1.77, "O138–Si250": 1.82}}, {"eV_higher": 1.67, "net_spin_moment_mu_B": 0, "new_bonds_angstrom": {"O91–Si250": 1.71, "O113–Si250": 1.76, "O114–Si250": 1.9, "O129–Si250": 1.77, "O132–Si250": 2.1, "O132–H251": 0.97, "O138–Si250": 1.8}}]}}, "charges_tried_and_not_held_with_the_passivant": {"r²SCAN": {"0": "an electron lay in the stack's own empty states, wholly or in part"}}, "run_times": ["r²SCAN relaxation in our DFT code (249 atoms): 51 s on 16 vCPUs (AMD EPYC).", "search of the defect's forms with the learned potential PET-MAD, 6 runs (249 to 250 atoms): 184 to 676 s each on 16 vCPUs (AMD EPYC, Intel Xeon).", "r²SCAN single point with a search for lower states in our DFT code (249 atoms): 101 s on 16 vCPUs (AMD EPYC).", "r²SCAN rough single points on the proposed forms in our DFT code, 16 runs (249 to 250 atoms): 37 to 239 s each on 16 vCPUs (AMD EPYC, AMD EPYC 9755, Intel Xeon, Intel Xeon 6975P-C).", "r²SCAN relaxation in our DFT code, 50 runs (249 to 250 atoms): 11 to 22 s each on one H100.", "relaxations with a learned potential, and not DFT, 11 runs (249 to 250 atoms): 6 to 19 s each on one shared H100.", "r²SCAN single point with a search for lower states in our DFT code, 7 runs (249 to 250 atoms): 11 to 15 s each on one H100.", "HSE06 relaxation in our DFT code (249 atoms): 293 s on 16 vCPUs (AMD EPYC).", "HSE06 single point with a search for lower states in our DFT code (249 atoms): 37 s on one H200.", "HSE06 relaxation in our DFT code, 7 runs (249 to 250 atoms): 14 to 28 s each on one H100.", "HSE06 single point with a search for lower states in our DFT code, 5 runs (249 to 250 atoms): 35 to 58 s each on one H100.", "HISS single point with a search for lower states in our DFT code, 3 runs (249 to 250 atoms): 48 to 61 s each on one H100.", "TASK single point with a search for lower states in our DFT code (249 atoms): 12 s on one H100.", "TASK single point with a search for lower states in our DFT code (249 atoms): 143 s on 16 vCPUs (AMD EPYC).", "r²SCAN displacements of hydrogen in our DFT code (250 atoms): 822 s on 16 vCPUs (AMD EPYC 9755)."]}